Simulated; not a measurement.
{"formula": "SnS2", "space_group": "P-3m1", "property": "the optical frequencies, with the atoms that move in each", "method": {"name": "lattice dynamics at Γ, starting from the crystal as relaxed in rVV10", "program": "VASP 6.6.1", "run_in": "rVV10", "as_run": ["VASP calculated the vibrations at Γ from displacements in rVV10, for the relaxed crystal."], "in_general": "The harmonic frequencies at the zone centre of the primitive cell are calculated in the ground state's own method and magnetic order, for a metal or an insulator. They leave out the longitudinal shift, anharmonicity and the rest of the zone, so they can't show that a crystal is stable. Against 15 or more crystals' measurements, r²SCAN's and HSE06's highest frequency was typically 2 or 3% off, more if soft. Our DFT code gives the force constants, or VASP the forces on displaced atoms, from which our own scripts take them. The scripts impose the crystal's symmetry and the acoustic sum rule, and find the modes."}, "notes": ["VASP calculated the vibrations at Γ from displacements in rVV10, for the relaxed crystal."], "structure": {"cell": {"a": 3.742, "c": 5.826}, "sites": [["Sn", "1a", 0, 0, 0], ["S", "2d", "1/3", "2/3", 0.2558]], "relaxed_in": "rVV10", "starting_structure": "a measured one from the Crystallography Open Database"}, "values": {"lowest_optical_vibration_at_Γ_in_cm⁻¹": 183, "highest_vibration_at_Γ_without_the_longitudinal_shift_in_cm⁻¹": 313}, "notes_on_the_results": {"notes": ["Optical vibrations at Γ in cm⁻¹, each with the element that has the largest share of its kinetic energy: 183 (×2, 65% S), 198 (×2, 100% S), 291 (100% S), 313 (65% S). In a polar crystal these are the transverse frequencies.", "Each element's frequency in cm⁻¹, if one of its atoms moved in every primitive cell, all in step, with the other atoms held, as a root mean square over sites and directions: Sn 139 and S 212. That leaves out the forces between an atom and its own copies, the nearest 3.7 Å away, so an atom that moved alone could be far faster. The root mean square of all the frequencies at Γ, with the three acoustic ones as zero, is 191 cm⁻¹."]}, "run_times": {"this_calculation": ["VASP, rVV10 forces in one displaced cell for Γ phonons, 3 runs (3 atoms, 450 k-points): 54 to 74 s each on 16 vCPUs (AMD EPYC), summing to 3.3 min."]}}